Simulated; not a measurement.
{"formula": "CaMg4Au5", "space_group": "P4/mmm", "property": "Mössbauer parameters", "of": {"nucleus": "197Au"}, "method": {"name": "r²SCAN", "program": "dft", "known_error": "Those of linear gold(I) were 11 to 38% too small, and those of square-planar gold(III) up to 1.9 mm/s off, most of all where the measured one is near zero."}, "notes": ["Spin–orbit coupling is left out, which can move the gradients at and beside Au. In our tests it moved some heavy elements' by next to nothing, and Bi's in Bi₂Se₃ by over half.", "The line was fitted to shifts from −1.47 to +2.45 mm/s, so one outside that range may be further off."], "structure": {"cell": {"a": 3.35, "c": 16.599}, "sites": [["Ca", "1a", 0, 0, 0], ["Mg", "2g", 0, 0, 0.2147], ["Mg", "2g", 0, 0, 0.4054], ["Au", "1d", 0.5, 0.5, 0.5], ["Au", "2h", 0.5, 0.5, 0.1227], ["Au", "2h", 0.5, 0.5, 0.3105]], "relaxed_in": "r²SCAN", "starting_structure": "a calculated one from the Alexandria database"}, "values": {"sites": {"Au1": {"isomer_shift_mm_per_s": null, "quadrupole_splitting_mm_per_s": -0.71, "Vzz_1e21_V_per_m2": -6.67, "asymmetry": 0, "Vzz_axis": "along c (towards a neighbouring Au)"}, "Au2": {"isomer_shift_mm_per_s": null, "quadrupole_splitting_mm_per_s": -0.36, "Vzz_1e21_V_per_m2": -3.39, "asymmetry": 0, "Vzz_axis": "along c (towards a neighbouring Au)"}, "Au3": {"isomer_shift_mm_per_s": null, "quadrupole_splitting_mm_per_s": -0.67, "Vzz_1e21_V_per_m2": -6.3, "asymmetry": 0, "Vzz_axis": "along c (towards a neighbouring Au)"}}}, "ground_state": {"method": "r²SCAN", "program": "dft", "energy_above_hull_meV_per_atom": 15, "magnetic_order": "none"}, "notes_on_the_results": {"notes": ["The parameters are for atoms at rest. Velocities are for the γ ray of 77.3 keV. The splitting has the sign of eQVzz, for the ground level's tabulated quadrupole moment Q of +547 mb (Stone, IAEA, INDC(NDS)-0833, 2021). A site's number counts its element's sites in the structure's order.", "At Au1 the isomer shift comes out as +4.34 mm/s.", "At Au2 the isomer shift comes out as +5.55 mm/s.", "At Au3 the isomer shift comes out as +4.42 mm/s.", "By Löwdin's projections in the DFT code, Au1's d orbitals hold 9.83 electrons, and dxy + dx²−y² − (dxz + dyz)/2 − dz² is +0.01, with z along the axis of Vzz; Au2's d orbitals hold 9.77 electrons, and dxy + dx²−y² − (dxz + dyz)/2 − dz² is +0.01, with z along the axis of Vzz; Au3's d orbitals hold 9.83 electrons, and dxy + dx²−y² − (dxz + dyz)/2 − dz² is +0.01, with z along the axis of Vzz. These counts move charge from anions to cations, so they compare only between sites with like neighbours, and to about 0.03 electron. A positive imbalance makes Vzz more positive, but uneven p orbitals, which aren't counted, often outweigh it.", "The isomer shift is against a source in Pt, from the density at the nucleus by a straight line that is fitted to the measured shifts of 12 sites. It misses those by nearly a fifth of their range, so the shift isn't given as a value."]}, "run_times": {"this_property": ["r²SCAN single point with electric field gradients (10 atoms, 2,166 k-points): 82 s on 4 vCPUs (Intel Xeon).", "r²SCAN single point with electric field gradients on a coarser k-mesh as a check (10 atoms, 1,024 k-points): 76 s on 4 vCPUs (Intel Xeon).", "r²SCAN single point (10 atoms, 484 k-points): 23 s on 4 vCPUs (AMD EPYC).", "Together these used 12 vCPU-minutes."]}}